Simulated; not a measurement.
{"formula": "Pd4AgAu5", "space_group": "P4/mmm", "property": "plasma frequency and Fermi velocity", "method": {"name": "r²SCAN", "program": "The DFT code and BoltzTraP2 26.3.1", "known_error": "In our tests on 28 metals, its plasma frequencies missed the measured ones by 13% in the median and were mostly too high, most of all in the magnets Fe and FeSn, at 1.7 and 2.6 times the measured."}, "notes": ["BoltzTraP2 interpolated the bands from 814 irreducible k-points. The sums over the Fermi surface are at 300 K, without spin–orbit coupling. The plasma frequency is Drude's, unscreened. All electrons are taken to have one mean free path λ, which isn't calculated. Correlations that make electrons heavier are left out."], "structure": {"cell": {"a": 3.227, "c": 15.883}, "sites": [["Pd", "2g", 0, 0, 0.2036], ["Pd", "2g", 0, 0, 0.4013], ["Ag", "1a", 0, 0, 0], ["Au", "1d", 0.5, 0.5, 0.5], ["Au", "2h", 0.5, 0.5, 0.1053], ["Au", "2h", 0.5, 0.5, 0.3029]], "relaxed_in": "r²SCAN", "starting_structure": "a calculated one from the Alexandria database"}, "values": {"plasma_frequency_eV": 5.6, "rms_fermi_velocity_1e5_m_per_s": 7.56, "resistivity_times_mean_free_path_1e-16_ohm_m2": 14.1, "lowest_plasma_frequency_eV": 5.34, "highest_plasma_frequency_eV": 5.73, "resistivity_times_mean_free_path_along_best_axis_1e-16_ohm_m2": 13.1, "resistivity_times_mean_free_path_along_worst_axis_1e-16_ohm_m2": 16.7}, "ground_state": {"method": "r²SCAN", "program": "dft", "energy_above_hull_meV_per_atom": 31, "magnetic_order": "none"}, "notes_on_the_results": {"notes": ["The plasma frequency is 5.73 eV in the ab plane and 5.34 along c, with a root mean square of 5.60. On their own k-mesh, these sums have 0.35 states per eV and atom at the Fermi level.", "The resistivity times λ is 13.1 × 10⁻¹⁶ Ω m² in the ab plane and 16.7 along c, with a harmonic mean of 14.1."]}, "run_times": {"this_property": ["r²SCAN single point with band energies (10 atoms, 288 k-points, bands at 56 k-points): 21 s on 4 vCPUs (AMD EPYC).", "r²SCAN single point with band energies, 6 runs (10 atoms, 288 k-points): from 13 s (bands at 132 k-points) to 26 s (bands at 814 k-points) on 16 vCPUs (AMD EPYC), summing to 2.1 min.", "BoltzTraP2, band interpolation and Boltzmann transport, 4 runs (10 atoms, 8 bands): from 10 s (56 irreducible k-points) to 12 s (132 irreducible k-points) on 4 vCPUs (Intel Xeon), summing to 42 s.", "Together these used 38 vCPU-minutes."]}}